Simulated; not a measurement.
{"formula": "La3Ir3Sb4", "space_group": "I-43d", "property": "Mössbauer parameters", "of": {"nucleus": "193Ir"}, "method": {"name": "r²SCAN", "program": "dft", "known_error": "These runs use's own PAW data, which differ from the ground state's."}, "notes": ["Spin–orbit coupling is left out, which can move the gradients at and beside Ir and Sb. In our tests it moved some heavy elements' by next to nothing, and Bi's in Bi₂Se₃ by over half."], "values": {"sites": {"Ir": {"isomer_shift_mm_per_s": 0.1, "quadrupole_splitting_mm_per_s": -0.92, "Vzz_1e21_V_per_m2": -5.95, "asymmetry": 0, "Vzz_axis": "along ⟨100⟩"}}}, "structure": {"cell": {"a": 9.978}, "sites": [["La", "12a", 0.375, 0, 0.25], ["Ir", "12b", 0.875, 0, 0.25], ["Sb", "16c", 0.0759, 0.0759, 0.0759]], "relaxed_in": "r²SCAN", "starting_structure": "a calculated one from the Alexandria database"}, "ground_state": {"method": "r²SCAN", "program": "dft", "energy_above_hull_meV_per_atom": 113, "magnetic_order": "none"}, "notes_on_the_results": {"notes": ["The parameters are for atoms at rest. Velocities are for the γ ray of 73 keV. The splitting has the sign of eQVzz, for the ground level's tabulated quadrupole moment Q of +751 mb (Stone, IAEA, INDC(NDS)-0833, 2021).", "By Löwdin's projections in the DFT code, Ir's d orbitals hold 8.17 electrons, and dxy + dx²−y² − (dxz + dyz)/2 − dz² is +0.11, with z along the axis of Vzz. These counts move charge from anions to cations, so they compare only between sites with like neighbours, and to about 0.03 electron. A positive imbalance makes Vzz more positive, but uneven p orbitals, which aren't counted, often outweigh it.", "The isomer shift is against Ir metal, from the density at the nucleus by a straight line that is fitted to the measured shifts of 7 sites. So few sites make the known error itself unsure, and five of them are complex ions, which we calculated in salts of our own choice."]}, "run_times": {"this_property": ["r²SCAN single point with electric field gradients (20 atoms, 8×8×8 k-mesh): 1.7 min on 4 vCPUs (Intel Xeon).", "r²SCAN single point with electric field gradients on a coarser k-mesh as a check (20 atoms, 6×6×6 k-mesh): 50 s on 4 vCPUs (Intel Xeon).", "r²SCAN single point (20 atoms, 6×6×6 k-mesh): 98 s on 4 vCPUs (Intel Xeon).", "Together these used 17 vCPU-minutes."]}}